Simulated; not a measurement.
{"formula": "KCuOsBr6", "space_group": "P312", "property": "band gap", "method": {"name": "HSE06, without phonons or spin–orbit coupling", "program": "dft", "known_error": "In our tests on 44 magnetic insulators of 3d metals, HSE06 missed the measured gap, mostly an edge of absorption, by 0.7 eV on average, and was usually too wide."}, "notes": ["The least direct gap is taken within one spin.", "HSE06's band edges were sought on its k-mesh, at points where the ground state's bands lie at or near their edges, and where its own levels pointed to a narrower gap. So a place that symmetry doesn't fix is usually taken from those bands, and is only rough.", "HSE06 with spin–orbit coupling isn't set up here for magnets.", "Spin–orbit coupling, which is left out, may change this gap.", "Coordinates of k are in the reciprocal axes of the conventional cell.", "The remaining notes are on the crystal's structure and ground state.", "r²SCAN binds monovalent Cu in halides too weakly against divalent Cu and the metal, by 0.3 to 0.5 eV for each Cu atom in our tests against measurement. So it makes the real CuCl, CuBr and CuI unstable, and halides with less Cu too stable.", "Without a U, r²SCAN+rVV10 can turn an insulating oxide or halide with moments into a metal.", "The magnetic orders were compared without spin–orbit coupling, which is strong on Os, and can change which is lowest.", "r²SCAN+rVV10 can give a metal moments that are too large, or that the real one lacks, and can choose the wrong order."], "caution": "The crystal's structure or ground state is in some doubt; see the notes after the results.", "values": {"band_gap_eV": 0.66, "gap_type": "indirect", "valence_top_at": "near k = (0.32, 0.27, 0.33)", "conduction_bottom_at": "L", "least_direct_gap_eV": 0.72, "least_direct_gap_at": "near k = (0.45, 0.09, 0.41)", "band_gap_with_spin_orbit_eV": null}, "structure": {"cell": {"a": 6.591, "c": 7.126}, "sites": [["K", "1a", 0, 0, 0], ["Cu", "1d", "1/3", "2/3", 0.5], ["Os", "1f", "2/3", "1/3", 0.5], ["Br", "6l", 0.3678, 0.0122, 0.6987]], "relaxed_in": "r²SCAN+rVV10", "starting_structure": "a calculated one from the Alexandria database"}, "ground_state": {"method": "r²SCAN+rVV10", "program": "dft", "energy_above_hull_meV_per_atom": 88, "band_gap_eV": 0.0, "band_gap_with_spin_orbit_eV": 0.0, "magnetic_order": "ferromagnetic", "kind_of_order_is_decided_in_this_method": false}, "notes_on_the_results": {"notes": ["Both edges belong to the minority spin.", "The structure was relaxed as a metal's, since r²SCAN+rVV10 leaves it no gap.", "The remaining notes are on the crystal's structure and ground state.", "The magnetic order is undecided, since the lowest states are too close to rank with confidence.", "The Os ions lie on a symmetry axis and, by a rough count from the net moment, may have their d level partly filled. Uniform strains that split it led to no clearly lower state, but no run started from a Jahn–Teller distortion that alternates from ion to ion. So r²SCAN+rVV10 could have missed a gap that needs such a distortion, or an order of the orbitals or charges."]}, "run_times": {"this_property": ["HSE06 single point with band energies, 4 runs (9 atoms, 4×4×4 k-mesh, spin-polarised): from 85 s (bands at 7 k-points) to 2.7 min (bands at 21 k-points) on 16 vCPUs (Intel Xeon), summing to 8.7 min.", "HSE06 single point with band energies (9 atoms, 4×4×4 k-mesh, bands at 7 k-points, spin-polarised): 97 s on 32 vCPUs (Intel Xeon).", "PBEsol+U single point (9 atoms, 12 k-points, spin-polarised): 15 s on 4 vCPUs (Intel Xeon).", "PBEsol+U search for the lowest filling of the orbitals (9 atoms, 12 k-points, spin-polarised, light settings): 57 s on 4 vCPUs (Intel Xeon).", "PBEsol+U single point, 7 runs (9 atoms, 12 k-points, spin-polarised): 11 to 29 s each on 4 vCPUs (Intel Xeon), summing to 2.1 min.", "Together these used 3.4 vCPU-hours."]}}